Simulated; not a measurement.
{"subject": "InP with Sn on 3.12% of the P sites (6.1×10²⁰ cm⁻³)", "series": ["Dopants on 3.12% of the P sites of InP (6.1×10²⁰ cm⁻³)", "Sn on P in InP"], "host": {"name": "InP", "space_group": "F-43m", "conventional_vectors_ang": {"a": [5.886, 0.0, 0.0], "b": [0.0, 5.886, 0.0], "c": [0.0, 0.0, 5.886]}, "about": "Its lattice was relaxed beforehand in our DFT code, with r²SCAN+rVV10.", "conduction_edge_at": "Γ", "valence_edge_at": "Γ"}, "cell": {"about": "One neutral dopant in a periodic cell with the undoped lattice, so the dopants form an ordered array, all of them substitutional, with no pairs, clusters or compensating defects. It doesn't show whether so much can be dissolved, or how much of it would be active in a real sample. In particular, one neutral dopant can't form a negative DX centre by taking another's electron.", "formula": "In32P31Sn", "nearest_dopants_apart_ang": 11.8, "vectors_ang": [[11.771, 0.0, 0.0], [0.0, 11.771, 0.0], [0.0, 0.0, 11.771]]}, "structure": {"method": "r²SCAN in VASP 6.6.1 (our patched build), on a k-mesh of 3×3×3, through Γ, with our own optimiser. PBEsol first relaxed 6 starts with no symmetry in a cell of 64 atoms: the dopant on its site, with its neighbours moved out or in, with a bond broken in either of two ways, and shaken. r²SCAN then relaxed the lowest few there, each with the symmetry that it nearly had, and the best once more with no symmetry and a bond stretched. A form with less symmetry is taken only if it's lower by about 0.03 eV. In r²SCAN, a dopant whose valence differs from the replaced atom's began with a moment, and unless one is given lost it, or was lower without it. A hybrid's own relaxation, which wasn't run, might trap a carrier that this leaves free.", "site": "P site, beside 4 In", "point_group": "-43m", "keeps_the_site's_symmetry": true, "dopant's_move_ang": 0.0, "bonds_ang": ["In 2.710", "In 2.710", "In 2.710", "In 2.710"], "the_replaced_atom's_bonds_ang": ["In 2.549", "In 2.549", "In 2.549", "In 2.549"], "atoms_near_the_dopant_ang": ["Sn 0.000 0.000 0.000", "In -1.565 -1.565 -1.565", "In -1.565 1.565 1.565", "In 1.565 -1.565 1.565", "In 1.565 1.565 -1.565"]}, "lattice_strain": {"method": "r²SCAN in VASP 6.6.1 (our patched build): the doped cell's stress, less the undoped cell's and corrected for the plane waves' cutoff and the forces left on its atoms, over the host's stiffness. This is the strain that would free the cell, to first order, averaged over the dopant's orientations. It includes the free carriers' own effect. The bands below are at the undoped lattice, and the gap's further change is the undoped host's under this strain, in r²SCAN.", "known_error": "Against measured lattices, for 17 dopants in Si, Ge, diamond, GaAs, GaSb and two oxides, the median error in the strain over the dopants' density was 0.25 Å³, or 9%, with every sign right, which passed our check. In those oxides, Nb's in SrTiO₃ was 1% too large, and Sn's in In₂O₃ 37% too small. It has no layered host.", "mean_linear_strain_percent": 0.347, "linear_strain_over_the_dopants'_density_ang3": 5.67, "gap's_further_change_eV": -0.061}, "bands": {"method": "Each method is a self-consistent run in VASP 6.6.1 (our patched build) on the structure above, with a Gaussian smearing of 0.08 eV and no spin–orbit coupling. Our own script unfolds its orbitals by projecting them on the host's Bloch states. A doped cell's band edge is where most of the weight of the host's edge state has gone, so the dopant's own states may lie in the gap beyond it. Where the dopant splits degenerate states, an edge or valley is the mean of those that fold onto one k-point of the cell. Changes are from the same cell with no dopant, and an edge's own shift is against the mean potential at the cores of the host's atoms beyond the dopant's neighbours. A share on an atom is that of the weight within all the atoms' spheres. Carriers count as free where over half of their orbital (or 35%, if that gives a whole number of them) lies on the host's few states nearest the edge, or nearly all on its nearest dozen, and the edge itself holds some. Two filled orbitals that share one such state evenly count as one. The plane waves reach 330 eV, with the PAW files In_d_GW, P_GW and Sn_d. Levels are from the doped cell's valence edge, and their ranges are over the k-points that were run. The dopant's own are the states with over a quarter of their weight on it, within the energies that were looked at. For these levels, an edge that isn't well defined is taken as the undoped cell's, aligned by the potential at the cores, or, in a cell with no free carriers or partly filled band, as its lowest empty level, if that is higher.", "known_error": "Which of a dopant's carriers are bound, and its own levels, weren't checked against measurements, and one dopant in a cell can't be a mixture of charge states. Mo on 6.25% of In₂O₃'s In sites has no free electrons here in HSE06, though measured Mo-doped films have 2 to 5×10²⁰ cm⁻³. In our tests on F in ZnO and Al in Si, a cutoff of 620 eV with finer grids moved the meta-GGAs' change of gap, Fermi level and mass by at most 1%. For Al in 54 atoms of Si, a finer k-mesh moved HSE06's by 3%, 1% and under 1%. The array's shape matters. For 147 dopants in two shapes of cell, scaled to one concentration, r²SCAN's change of gap differed by a median of 0.012 eV (28% of it), and for one in ten by over 0.04 eV, or more than its own size. ", "r²SCAN, a meta-GGA": {"k_mesh": "6×6×6, shifted off Γ", "spin": "It was started with a moment, and the array's moments are all parallel. An edge's level is the two spins' mean.", "outcome": "The dopant mixes so strongly with the host's valence band that its holes are neither clearly free nor clearly bound, so they are given no number, Fermi level or mass.", "conduction_edge": {"shift_eV": 0.068, "weight_kept_percent": 94, "on_the_dopant_percent": 0.6, "minority_spin_over_majority_eV": 0.002}, "valence_edge": {"note": "It isn't well defined, since the dopant spreads its weight over levels that lie well apart.", "split_in_the_minority_spin_between": [{"shift_eV": -0.352, "weight_percent": 34}, {"shift_eV": 0.307, "weight_percent": 64}]}, "impurity_bands_in_the_gap": [{"spin": "majority", "mean_eV": 0.12, "range_eV": [-0.02, 0.29], "filled_percent": 79, "on_the_dopant_percent": 21, "on_its_neighbours_percent": 18, "can_hold_electrons": 2}, {"spin": "minority", "mean_eV": 0.14, "range_eV": [0.0, 0.31], "filled_percent": 71, "on_the_dopant_percent": 22, "on_its_neighbours_percent": 18, "can_hold_electrons": 2}], "energies_looked_at_eV": [-0.8, 4.6]}, "TASK, a meta-GGA made for band gaps": {"k_mesh": "6×6×6, shifted off Γ", "spin": "It was started with a moment, and the array's moments are all parallel. An edge's level is the two spins' mean.", "outcome": "The dopant mixes so strongly with the host's valence band that its holes are neither clearly free nor clearly bound, so they are given no number, Fermi level or mass.", "moment_bohr_magnetons": {"cell": 0.74, "in_the_dopant's_sphere": 0.15, "in_its_neighbours'": 0.07}, "conduction_edge": {"shift_eV": 0.055, "weight_kept_percent": 93, "on_the_dopant_percent": 0.5, "minority_spin_over_majority_eV": 0.011}, "valence_edge": {"note": "It isn't well defined, since the dopant spreads its weight over levels that lie well apart.", "split_in_the_minority_spin_between": [{"shift_eV": -0.341, "weight_percent": 39}, {"shift_eV": 0.382, "weight_percent": 59}]}, "impurity_bands_in_the_gap": [{"spin": "majority", "mean_eV": 0.1, "range_eV": [-0.03, 0.28], "filled_percent": 94, "on_the_dopant_percent": 22, "on_its_neighbours_percent": 17, "can_hold_electrons": 2}, {"spin": "minority", "mean_eV": 0.23, "range_eV": [0.1, 0.38], "filled_percent": 57, "on_the_dopant_percent": 24, "on_its_neighbours_percent": 19, "can_hold_electrons": 2}], "dopant's_own_levels": [{"shell": "p", "lies": "in the valence band", "spin": "majority", "mean_eV": -0.11, "range_eV": [-0.3, 0.12], "filled_percent": 100, "on_the_dopant_percent": 27}, {"shell": "p", "lies": "in the gap", "spin": "minority", "mean_eV": 0.04, "range_eV": [-0.15, 0.25], "filled_percent": 92, "on_the_dopant_percent": 27}], "energies_looked_at_eV": [-0.9, 5.4]}, "LAK, a meta-GGA made for gaps and bonding": {"k_mesh": "6×6×6, shifted off Γ", "spin": "It was started with a moment, and the array's moments are all parallel. An edge's level is the two spins' mean.", "outcome": "The dopant mixes so strongly with the host's valence band that its holes are neither clearly free nor clearly bound, so they are given no number, Fermi level or mass.", "moment_bohr_magnetons": {"cell": 0.94, "in_the_dopant's_sphere": 0.18, "in_its_neighbours'": 0.1}, "conduction_edge": {"shift_eV": 0.061, "weight_kept_percent": 94, "on_the_dopant_percent": 0.6, "minority_spin_over_majority_eV": 0.013}, "valence_edge": {"note": "It isn't well defined, since the dopant spreads its weight over levels that lie well apart.", "split_in_the_minority_spin_between": [{"shift_eV": -0.281, "weight_percent": 46}, {"shift_eV": 0.421, "weight_percent": 52}]}, "impurity_bands_in_the_gap": [{"spin": "majority", "mean_eV": 0.11, "range_eV": [-0.01, 0.27], "filled_percent": 98, "on_the_dopant_percent": 23, "on_its_neighbours_percent": 18, "can_hold_electrons": 2}, {"spin": "minority", "mean_eV": 0.29, "range_eV": [0.18, 0.42], "filled_percent": 53, "on_the_dopant_percent": 26, "on_its_neighbours_percent": 21, "can_hold_electrons": 2}], "dopant's_own_levels": [{"shell": "p", "lies": "in the valence band", "spin": "majority", "mean_eV": -0.05, "range_eV": [-0.25, 0.13], "filled_percent": 100, "on_the_dopant_percent": 27}, {"shell": "p", "lies": "in the gap", "spin": "minority", "mean_eV": 0.16, "range_eV": [-0.05, 0.33], "filled_percent": 82, "on_the_dopant_percent": 28}], "energies_looked_at_eV": [-0.8, 4.9]}, "no_result": {"HSE06": "It wasn't run in this cell."}}, "run_times": ["PBEsol relaxation of a doped cell in VASP, 6 runs (64 atoms): 302 to 533 s each on 8 vCPUs (AMD EPYC).", "r²SCAN relaxation of a doped cell in VASP, 3 runs (64 atoms): 397 to 4,599 s each on 32 vCPUs (AMD EPYC).", "r²SCAN bands of the doped cell in VASP, 2 runs (64 atoms): 767 to 2,316 s each on 32 vCPUs (AMD EPYC).", "r²SCAN stress of the doped cell in VASP (64 atoms): 3,612 s on 32 vCPUs (AMD EPYC).", "r²SCAN stress of the undoped cell in VASP (64 atoms): 1,333 s on 32 vCPUs (AMD EPYC).", "r²SCAN bands of the undoped cell in VASP (64 atoms): 1,182 s on 32 vCPUs (AMD EPYC).", "r²SCAN bands of the undoped cell with carriers in a uniform background in VASP (64 atoms): 959 s on 32 vCPUs (AMD EPYC).", "TASK bands of the doped cell in VASP (64 atoms): 4,410 s on 32 vCPUs (AMD EPYC).", "TASK bands of the undoped cell in VASP (64 atoms): 981 s on 32 vCPUs (AMD EPYC).", "TASK bands of the undoped cell with carriers in a uniform background in VASP (64 atoms): 972 s on 32 vCPUs (AMD EPYC).", "LAK bands of the doped cell in VASP (64 atoms): 2,202 s on 32 vCPUs (AMD EPYC).", "LAK bands of the undoped cell in VASP (64 atoms): 1,336 s on 32 vCPUs (AMD EPYC).", "LAK bands of the undoped cell with carriers in a uniform background in VASP (64 atoms): 1,488 s on 32 vCPUs (AMD EPYC)."]}